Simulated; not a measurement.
{"material": "amorphous SiO₂/largely crystalline HfO₂ with an oxide layer of 75% U and 25% Yb", "family": "dipole layers between amorphous silica and largely crystalline hafnia", "design": {"dopant": "U", "codopant": "Yb", "share": 25}, "added_cations_1e14_per_cm2": {"U": 5.44, "Yb": 1.81}, "method": "Learned potentials made this structure. NEP89 quenched the two films, and PET-MAD relaxed them, and then, with every mass set to 25 u, melted the middle of the stack at 5000 K, held it at 3200 K for 4.5 ps, cooled it to 1400 K in 9 ps and then to 100 K, and relaxed it. r²SCAN in VASP at 420 eV (PAW, Γ point, dipole correction) then relaxed it for up to 12 steps, towards 0.12 eV/Å. Atoms tagged 0 stayed where the potentials put them, and those tagged 2 moved as one body. A threshold shift is the vacuum step of a blank, which is the same stack with a layer of HfO₂, less this stack's. The learned potential is poor for open 4f shells, so it melted Lu in place of Yb, and only the DFT relaxation tells the two apart. There Yb is trivalent, with its 4f electrons held in the core, so their levels are left out of the gap. Our DFT code has no PAW file of Eu, Gd or Yb with 4f in the core, so VASP calculated these cells. The undoped ones are our DFT code's.", "check_against_measurements": "This method missed its check: for six elements, differences between mean shifts were 0.32 V off, where 0.25 was allowed and predicting no change gives 0.44. That supports a large change's direction, and not its size. The other quantities are unchecked. No measured shift was compared for U. No measured shift was compared for Yb.", "limits": "There is no silicon channel, gate metal or fixed charge, and the layer was put at the interface by hand. The potentials have no explicit long-range electrostatics. PET-MAD's energies favour large dipoles more than r²SCAN's do, so it probably exaggerates differences between layers. The slab's free faces can set its gap. The melt's height is fixed by an assumed volume for each oxide, which the added thickness mostly repeats.", "note": "This is one small glass. Its step scatters from glass to glass by 0.6 to 1.2 V, depending on the layer, so only the mean of many is a prediction. A state's shares are of its weight inside VASP's PAW spheres, and another division would give other shares.", "zero_of_the_shifts": "The blank only adds HfO₂ to HfO₂, which should shift nothing, yet its vacuum step lies 0.26 ± 0.05 V from that of the stack with no layer, for an unknown cause. So the zero of these shifts is unsure by about that much, and those from the blank were mostly more negative than the measured ones. This layer's mean shift is negative from the blank and positive from the stack with no layer, so the calculation doesn't show which way it moves a threshold.", "threshold_shift_of_all_cells_V": {"mean": -0.079, "standard_error": 0.065, "cells": 127, "mean_from_the_stack_with_no_layer": 0.186}, "r2SCAN": {"vacuum_step_hafnia_less_silica_eV": -0.867, "slab_gap_eV": 1.621, "highest_filled_state_shares": {"O": 0.95, "Si": 0.0, "Hf": 0.05, "U": 0.0, "Yb": 0.0}, "lowest_empty_state_shares": {"O": 0.02, "Si": 0.0, "Hf": 0.0, "U": 0.98, "Yb": 0.0}, "threshold_shift_V": -1.028, "largest_force_left_eV_per_angstrom": 0.28, "dopants": {"U": {"effective_coordination_number": 4.73, "oxygen_bond_angstrom": 2.022, "share_of_its_oxygens_on_Si": 0.07, "share_of_its_oxygens_on_Hf": 0.64}, "Yb": {"effective_coordination_number": 6.22, "oxygen_bond_angstrom": 2.24, "share_of_its_oxygens_on_Si": 0.0, "share_of_its_oxygens_on_Hf": 0.69}}, "Si_O_Si_bridges": 46, "oxygens_on_one_Si": 4, "O_O_bonds": 0}, "structure_from_the_learned_potentials": {"cell_angstrom": [10.5, 10.5, 30.0], "elements": "O O O O Si Si O Si Si Si Si O O Si O O O O Si O O O Si O O O Si Si O Si Si Si Si O O O O Si O O O Si O Si O O O O Si O O O O O O Si Si O Si O O O O O Si O O O O Si O O Hf O O O O O O O O O O O O O O Hf O Hf O Hf O O Hf O O O O O Hf Hf O Hf O O O O O Hf O Hf Hf Hf O Hf O Hf O Hf O O O O O O Hf Hf Hf O Hf O O O Hf Hf Hf O O O O Hf Hf O O O U U O O Yb O O Yb O O U O O O O O U O O O U U O O O O O", "tags": "11100110101111110100100100100100010101110111101110000011010011101010010111211112112221122211221212112121222222211222121212121112221211212112111211111111111111111111111111111", "positions_angstrom": [[1.45, 2.778, 9.84], [7.157, 9.82, 17.097], [1.228, 4.327, 13.75], [1.158, 9.436, 7.193], [10.282, 9.322, 8.0], [6.982, 6.114, 12.244], [4.012, 0.646, 12.717], [3.871, 9.848, 6.508], [0.511, 2.872, 13.403], [7.702, 5.45, 6.459], [3.813, 0.222, 9.396], [4.164, 6.792, 10.67], [1.361, 5.029, 11.139], [9.59, 7.668, 13.108], [4.062, 8.573, 12.588], [9.685, 3.155, 12.494], [6.388, 6.367, 6.26], [0.089, 0.812, 11.064], [8.786, 3.986, 8.852], [4.925, 8.612, 6.338], [10.241, 4.63, 9.096], [4.45, 1.598, 8.829], [5.206, 7.167, 7.021], [8.384, 10.261, 11.504], [5.641, 7.363, 8.586], [8.546, 9.056, 5.42], [4.103, 6.984, 12.273], [4.771, 2.083, 7.316], [7.656, 3.997, 5.725], [1.212, 4.371, 9.681], [1.164, 9.407, 5.582], [3.706, 4.853, 7.916], [9.131, 0.048, 5.823], [4.89, 4.897, 9.051], [3.899, 6.18, 6.98], [8.198, 3.508, 10.273], [9.299, 10.493, 7.452], [8.181, 3.314, 11.893], [6.244, 9.975, 12.683], [5.48, 6.349, 12.874], [9.624, 7.906, 7.539], [9.878, 9.879, 11.05], [2.77, 6.314, 12.846], [7.528, 0.464, 12.692], [4.841, 9.977, 10.41], [0.422, 7.996, 5.174], [2.532, 0.521, 10.333], [6.737, 6.167, 10.633], [5.398, 6.282, 9.748], [3.931, 3.467, 7.084], [6.352, 2.299, 7.184], [4.395, 0.877, 6.273], [0.125, 0.099, 5.116], [2.744, 9.601, 5.323], [0.22, 2.137, 14.79], [1.478, 1.585, 10.93], [9.46, 7.758, 5.904], [10.29, 8.715, 12.072], [7.792, 2.586, 6.53], [8.871, 6.288, 5.683], [1.658, 10.03, 13.879], [7.29, 2.004, 12.215], [0.029, 6.37, 12.958], [8.246, 1.367, 5.54], [4.793, 9.909, 12.024], [8.867, 2.793, 7.741], [1.651, 2.172, 12.436], [2.251, 5.004, 8.615], [7.91, 5.144, 8.065], [1.364, 5.556, 12.663], [3.472, 9.816, 8.096], [10.244, 9.298, 9.589], [2.082, 2.518, 19.603], [0.527, 9.589, 20.891], [1.567, 9.508, 24.881], [0.865, 4.218, 19.342], [2.072, 5.724, 17.393], [3.29, 0.834, 19.3], [9.642, 8.289, 14.595], [6.809, 6.009, 24.884], [9.923, 0.057, 16.558], [5.829, 9.487, 20.858], [1.881, 7.757, 23.064], [9.625, 9.512, 24.831], [9.621, 6.016, 24.839], [8.479, 6.008, 21.186], [8.515, 2.486, 21.193], [5.662, 0.76, 24.452], [4.412, 4.267, 22.871], [8.254, 6.013, 23.362], [3.315, 9.424, 21.154], [6.981, 0.975, 15.934], [4.412, 0.76, 22.866], [7.137, 4.262, 23.068], [0.725, 9.187, 15.456], [7.136, 0.761, 23.068], [3.287, 6.072, 21.196], [4.368, 6.02, 24.829], [8.648, 4.208, 19.293], [8.494, 9.561, 21.194], [5.666, 4.261, 24.456], [9.933, 0.769, 20.763], [7.136, 7.761, 23.07], [4.73, 4.258, 20.729], [1.885, 0.76, 23.064], [9.664, 0.761, 22.878], [9.623, 2.511, 24.833], [6.81, 9.511, 24.884], [1.882, 4.263, 23.058], [3.0, 9.509, 23.348], [4.368, 9.512, 24.821], [7.299, 9.626, 19.406], [9.99, 7.801, 20.782], [0.419, 0.759, 24.459], [9.663, 4.263, 22.879], [5.661, 7.76, 24.456], [7.566, 6.053, 17.422], [0.42, 4.26, 24.46], [5.807, 6.084, 20.824], [0.417, 7.758, 24.462], [8.637, 0.771, 19.228], [1.566, 6.006, 24.882], [5.832, 2.542, 20.927], [1.566, 2.513, 24.875], [2.179, 0.327, 16.181], [3.329, 2.528, 21.254], [7.323, 2.475, 19.452], [3.002, 6.011, 23.351], [8.252, 9.511, 23.36], [4.369, 2.512, 24.82], [9.978, 4.192, 20.82], [6.81, 2.511, 24.88], [8.616, 7.835, 19.274], [5.052, 0.844, 15.498], [8.254, 2.511, 23.358], [4.631, 7.829, 20.658], [3.001, 2.512, 23.346], [3.416, 7.656, 18.998], [6.161, 4.247, 19.083], [9.664, 7.758, 22.878], [1.979, 2.635, 17.376], [1.95, 5.921, 19.635], [4.687, 0.764, 20.716], [4.411, 7.759, 22.868], [6.674, 3.11, 15.134], [6.752, 6.205, 15.117], [7.397, 6.009, 19.341], [5.942, 4.704, 15.948], [6.1, 0.817, 19.168], [4.955, 6.312, 17.064], [6.433, 7.887, 16.632], [4.449, 8.685, 15.99], [7.509, 4.623, 12.575], [1.966, 9.547, 19.304], [7.881, 2.175, 17.269], [3.58, 5.3, 15.205], [3.287, 0.426, 14.641], [7.966, 0.511, 14.255], [0.876, 7.595, 19.359], [3.364, 4.218, 19.308], [4.676, 3.555, 16.817], [1.932, 7.592, 15.111], [10.143, 1.867, 16.985], [0.609, 2.446, 21.092], [6.129, 7.895, 18.895], [0.674, 1.03, 18.964], [3.132, 7.379, 16.714], [2.574, 3.956, 16.105], [10.163, 3.647, 16.957], [8.07, 7.232, 12.678], [3.083, 2.597, 14.785], [1.607, 8.743, 17.258], [0.507, 5.952, 21.142]]}, "structure_after_r2SCAN": {"cell_angstrom": [10.5, 10.5, 30.0], "elements": "O O O O Si Si O Si Si Si Si O O Si O O O O Si O O O Si O O O Si Si O Si Si Si Si O O O O Si O O O Si O Si O O O O Si O O O O O O Si Si O Si O O O O O Si O O O O Si O O Hf O O O O O O O O O O O O O O Hf O Hf O Hf O O Hf O O O O O Hf Hf O Hf O O O O O Hf O Hf Hf Hf O Hf O Hf O Hf O O O O O O Hf Hf Hf O Hf O O O Hf Hf Hf O O O O Hf Hf O O O U U O O Yb O O Yb O O U O O O O O U O O O U U O O O O O", "tags": "11100110101111110100100100100100010101110111101110000011010011101010010111211112112221122211221212112121222222211222121212121112221211212112111211111111111111111111111111111", "positions_angstrom": [[1.463, 2.783, 9.844], [7.297, 9.834, 17.052], [1.346, 4.355, 13.74], [1.158, 9.436, 7.193], [10.282, 9.322, 8.0], [7.023, 6.146, 12.261], [4.067, 0.707, 12.668], [3.871, 9.848, 6.508], [0.585, 2.91, 13.414], [7.702, 5.45, 6.459], [3.822, 0.219, 9.39], [4.2, 6.845, 10.689], [1.383, 5.041, 11.128], [9.649, 7.673, 13.126], [4.094, 8.64, 12.621], [9.724, 3.186, 12.558], [6.388, 6.367, 6.26], [0.108, 0.821, 11.069], [8.786, 3.986, 8.852], [4.925, 8.612, 6.338], [10.247, 4.624, 9.086], [4.45, 1.598, 8.829], [5.206, 7.167, 7.021], [8.4, 10.268, 11.454], [5.641, 7.363, 8.586], [8.546, 9.056, 5.42], [4.148, 7.046, 12.288], [4.771, 2.083, 7.316], [7.656, 3.997, 5.725], [1.215, 4.373, 9.674], [1.164, 9.407, 5.582], [3.706, 4.853, 7.916], [9.131, 0.048, 5.823], [4.884, 4.913, 9.065], [3.899, 6.18, 6.98], [8.241, 3.521, 10.296], [9.299, 10.493, 7.452], [8.228, 3.343, 11.918], [6.284, 10.005, 12.658], [5.535, 6.44, 12.884], [9.624, 7.906, 7.539], [9.906, 9.883, 11.044], [2.82, 6.351, 12.837], [7.581, 0.472, 12.663], [4.869, 9.974, 10.384], [0.422, 7.996, 5.174], [2.552, 0.521, 10.338], [6.757, 6.179, 10.646], [5.413, 6.295, 9.76], [3.931, 3.467, 7.084], [6.352, 2.299, 7.184], [4.395, 0.877, 6.273], [0.125, 0.099, 5.116], [2.744, 9.601, 5.323], [0.355, 2.234, 14.851], [1.5, 1.59, 10.93], [9.46, 7.758, 5.904], [10.316, 8.752, 12.107], [7.792, 2.586, 6.53], [8.871, 6.288, 5.683], [1.69, 10.141, 13.899], [7.351, 2.022, 12.229], [0.085, 6.377, 12.95], [8.246, 1.367, 5.54], [4.838, 9.946, 11.991], [8.867, 2.793, 7.741], [1.68, 2.188, 12.429], [2.251, 5.004, 8.615], [7.91, 5.144, 8.065], [1.429, 5.583, 12.642], [3.472, 9.816, 8.096], [10.278, 9.297, 9.592], [2.226, 2.555, 19.544], [0.664, 9.635, 20.802], [1.725, 9.544, 24.794], [0.99, 4.238, 19.27], [2.205, 5.723, 17.305], [3.427, 0.884, 19.24], [9.749, 8.247, 14.635], [6.967, 6.046, 24.797], [10.057, 0.131, 16.472], [5.97, 9.515, 20.766], [2.039, 7.794, 22.978], [9.782, 9.549, 24.745], [9.779, 6.053, 24.752], [8.638, 6.058, 21.106], [8.667, 2.52, 21.124], [5.82, 0.796, 24.366], [4.57, 4.303, 22.784], [8.412, 6.05, 23.275], [3.465, 9.446, 21.054], [7.116, 0.976, 15.894], [4.569, 0.796, 22.779], [7.295, 4.298, 22.982], [0.801, 9.218, 15.462], [7.294, 0.798, 22.981], [3.445, 6.113, 21.108], [4.525, 6.056, 24.742], [8.771, 4.234, 19.247], [8.641, 9.603, 21.107], [5.823, 4.298, 24.369], [10.07, 0.801, 20.7], [7.293, 7.798, 22.984], [4.857, 4.284, 20.658], [2.042, 0.796, 22.977], [9.822, 0.798, 22.791], [9.781, 2.548, 24.746], [6.968, 9.548, 24.797], [2.04, 4.3, 22.972], [3.157, 9.546, 23.261], [4.526, 9.549, 24.734], [7.45, 9.662, 19.341], [10.142, 7.842, 20.714], [0.577, 0.796, 24.372], [9.821, 4.3, 22.792], [5.819, 7.797, 24.37], [7.749, 6.078, 17.367], [0.578, 4.297, 24.373], [5.955, 6.11, 20.747], [0.575, 7.795, 24.376], [8.772, 0.83, 19.162], [1.724, 6.043, 24.796], [5.972, 2.585, 20.86], [1.724, 2.55, 24.788], [2.426, 0.238, 16.185], [3.483, 2.567, 21.172], [7.448, 2.514, 19.422], [3.16, 6.048, 23.264], [8.41, 9.548, 23.273], [4.527, 2.548, 24.733], [10.126, 4.208, 20.754], [6.968, 2.547, 24.793], [8.778, 7.873, 19.202], [5.219, 0.777, 15.402], [8.412, 2.547, 23.272], [4.773, 7.867, 20.594], [3.159, 2.549, 23.259], [3.573, 7.676, 18.903], [6.282, 4.272, 18.992], [9.822, 7.795, 22.791], [2.048, 2.618, 17.303], [2.073, 5.932, 19.591], [4.829, 0.798, 20.642], [4.569, 7.796, 22.781], [6.72, 3.093, 15.146], [6.833, 6.137, 15.09], [7.539, 6.049, 19.298], [6.051, 4.671, 16.042], [6.251, 0.855, 19.117], [5.134, 6.314, 17.055], [6.62, 7.882, 16.573], [4.611, 8.675, 15.987], [7.545, 4.651, 12.585], [2.104, 9.587, 19.236], [8.036, 2.215, 17.199], [3.776, 5.267, 15.181], [3.431, 0.373, 14.596], [8.065, 0.485, 14.217], [1.043, 7.62, 19.332], [3.478, 4.251, 19.255], [4.656, 3.516, 16.815], [2.138, 7.707, 15.047], [10.249, 1.954, 17.014], [0.759, 2.473, 21.012], [6.297, 7.911, 18.837], [0.807, 1.066, 18.895], [3.265, 7.393, 16.68], [2.667, 3.947, 16.029], [10.268, 3.76, 16.916], [8.132, 7.253, 12.682], [3.164, 2.533, 14.767], [1.678, 8.71, 17.218], [0.65, 5.965, 21.074]]}, "run_times": ["melt and quench of 2 cells with the learned potential PET-MAD, 64 runs (173 atoms): 2,969 to 5,810 s each on 4 vCPUs (AMD EPYC, Intel Xeon).", "r²SCAN relaxation in VASP, 127 runs (173 atoms): 1,730 to 6,597 s each on 16 vCPUs (AMD EPYC, Intel Xeon).", "HSE06 single point in VASP, 4 runs (173 atoms): 1,782 to 3,195 s each on 16 vCPUs (AMD EPYC, Intel Xeon).", "r²SCAN relaxation in VASP, with no result as it passed its time limit: 24,004 s on 16 vCPUs (Intel Xeon)."]}